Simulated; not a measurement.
{"formula": "Sr2Zn2As3", "space_group": "C2/m", "property": "point defect", "of": {"defect": "Si on As's site", "site": ["As", "4i", 0.109, 0, 0.9563]}, "method": {"name": "r²SCAN supercell at one k-point, searched from several starting structures in PBEsol, corrected for its size, and set against HSE06's band edges", "program": "VASP 6.6.1, with our DFT code for the band edges and the permittivity, and pydefect 0.10.1 for the correction", "known_error": "Twenty-four acceptors' levels were 0.26 eV from measured ones on average, and mostly too deep; formation energies were 0.5 eV off for Schottky and Frenkel pairs, nearly all in halides, and a like calculation of neutral oxygen vacancies was 0.8 eV off."}, "notes": ["Only the nearest neighbours are listed, so longer bonds may be left out."], "caution": "Some of these results are doubtful; see the notes after them.", "structure": {"cell": {"a": 16.28, "b": 4.28, "c": 11.967, "beta": 126.31}, "sites": [["Sr", "4i", 0.1069, 0, 0.4505], ["Sr", "4i", 0.2337, 0, 0.8369], ["Zn", "4i", 0.0879, 0, 0.1493], ["Zn", "4i", 0.4618, 0, 0.187], ["As", "4i", 0.109, 0, 0.9563], ["As", "4i", 0.3498, 0, 0.7059], ["As", "4i", 0.4252, 0, 0.3751]], "relaxed_in": "r²SCAN", "starting_structure": "a measured one from the Crystallography Open Database"}, "values": {"host_band_gap_eV": 0.65, "stable_charges": [0, -1], "transition_levels": [{"charges": "0/-1", "above_valence_band_eV": 0.02, "below_conduction_band_eV": 0.64, "kind": "shallow acceptor"}], "formation_energy_with_fermi_level_at_valence_band_top_eV": {"0": 2.08, "-1": 2.09}, "formation_energy_with_fermi_level_in_mid_gap_eV": 1.77, "growth_for_these_energies": {"favours_the_defect": "most", "chemical_potentials_from_elements_at_0_K_eV": {"Si": -0.65, "As": -0.34}, "in_equilibrium_with": ["solid Sr₂ZnAs₂ (structure by analogy)", "solid SrZn₂As₂ from the Materials Project", "solid Sr₄SiAs₄ from the Materials Project"]}}, "ground_state": {"method": "r²SCAN", "program": "our DFT code", "energy_above_hull_meV_per_atom": 0, "magnetic_order": "none"}, "notes_on_the_results": {"notes": ["Charges from +1 to −1 were calculated, in a supercell of 56 atoms whose images lie 10.4 Å apart. There, at one mean-value k-point, away from Γ, VASP relaxed ten defect structures with PBEsol, and then, with r²SCAN, the best at each charge that the defect held. A relaxation stops, often at its first step in the second functional, once it is predicted to gain under 4 meV more in the first or 8 meV in the second, and that gain is counted. One that runs out of steps may have up to 50 meV left. The size correction (after Kumagai and Oba) uses a static permittivity of 16.5 to 18.8 by axis, from our DFT code's perturbation theory with r²SCAN. That functional gives this crystal a direct gap of only 0.40 eV, so the permittivity is a rough one, from a coarse k-mesh that avoids the points of high symmetry. Of three sites it is on the one that is lowest at a charge of −1, by 0.18 and 0.43 eV in PBEsol. Its other charges were started only there, and on another site its levels may differ.", "Aligned by the mean electrostatic potential, HSE06's valence-band top lies 0.21 eV below r²SCAN's, and its conduction-band bottom 0.11 eV above r²SCAN's, whose gap is 0.33 eV with the supercell's settings. Unless it is said below, a deep level stays put while those edges move, so its depth changes by that edge's shift.", "The level (0/−1) is shallow: no deeper state of its hole was found by a search that began in PBEsol, and a hydrogen-like model with a calculated band mass of 0.38 free-electron masses binds it by roughly 0.017 eV.", "At a charge of −1, it has 4 Zn at 2.43 to 2.55 Å, where As had 4 Zn at 2.53 to 2.66 Å.", "The remaining notes are on the crystal's structure and ground state.", "In r²SCAN, a gap as narrow as this crystal's is often half the real one, or less."]}, "run_times": {"this_property": ["Our DFT code, r²SCAN single point (14 atoms, 36 k-points): 15 s on 4 vCPUs (AMD EPYC).", "Our DFT code, HSE06 single point with band energies (14 atoms, 54 k-points, bands at 6 k-points): 5.1 min on 16 vCPUs (AMD EPYC).", "Our DFT code, r²SCAN single point with band energies (14 atoms, 81 k-points, bands at 4 k-points): 19 s on 4 vCPUs (AMD EPYC).", "Our DFT code, r²SCAN DFPT permittivity and Born charges with their ground state (14 atoms, 30 k-points): 3.9 min on 16 vCPUs (AMD EPYC).", "Our DFT code, r²SCAN DFPT Γ-point phonons with their ground state (14 atoms, 30 k-points): 14 min on 16 vCPUs (AMD EPYC).", "pydefect, finite-size charge corrections, 9 runs: 2 s each on 4 vCPUs (Intel Xeon), summing to 18 s.", "Its runs, timed or not, include those on the perfect crystal, and any on an element, but not those behind its hull of competing phases."]}}